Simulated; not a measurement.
{"formula": "K2SnCl6", "space_group": "P2_1/c", "property": "Mössbauer parameters", "of": {"nucleus": "119Sn"}, "method": {"name": "r²SCAN+rVV10", "program": "dft", "known_error": "In our tests its isomer shifts missed 27 measured ones by 0.12 mm/s on average, and its splittings were typically a quarter off, and too large for tin(II)."}, "notes": ["The parameters are for atoms at rest. Velocities are for the γ ray of 23.87 keV. The splitting has the sign of eQVzz, for the excited level's tabulated quadrupole moment Q of −132 mb (Stone, IAEA, INDC(NDS)-0833, 2021).", "The isomer shift is against CaSnO₃ or SnO₂, from the density at the nucleus by a straight line that is fitted to the measured shifts of 27 sites. How well it ranks similar crystals hasn't been tested.", "Spin–orbit coupling is left out, which can move the gradients at and beside Sn. In our tests it moved some heavy elements' by next to nothing, and Bi's in Bi₂Se₃ by over half.", "The remaining notes are on the crystal's structure and ground state.", "The gap of a halide in r²SCAN+rVV10 is typically 25 to 35% too narrow, by our tests."], "structure": {"cell": {"a": 6.971, "b": 7.027, "c": 12.095, "beta": 124.76}, "sites": [["K", "4e", 0.2633, 0.044, 0.7514], ["Sn", "2a", 0, 0, 0], ["Cl", "4e", 0.1887, 0.0006, 0.2431], ["Cl", "4e", 0.2287, 0.7197, 0.0237], ["Cl", "4e", 0.3086, 0.2065, 0.0293]], "relaxed_in": "r²SCAN+rVV10", "starting_structure": "a calculated one from the Materials Project"}, "values": {"sites": {"Sn": {"isomer_shift_mm_per_s": 0.67, "quadrupole_splitting_mm_per_s": 0.03, "Vzz_1e21_V_per_m2": -0.39, "asymmetry": 0.45, "Vzz_axis": "at 18° to its shortest bond (to Cl)"}}}, "ground_state": {"method": "r²SCAN+rVV10", "program": "dft", "energy_above_hull_meV_per_atom": 0, "magnetic_order": "none"}, "notes_on_the_results": {"notes": ["By Löwdin's projections, Sn's valence shell holds 1.05 s and 1.80 p electrons, of which the p orbital along the axis of Vzz holds 0.60 electrons, and the two across it 0.60 each on average. These counts move charge from anions to cations, so they compare only between sites with like neighbours, and to about 0.03 electron. In our tests an imbalance of under 0.2 electron followed the gradient poorly. In a few test crystals an s electron was worth about +3.6 mm/s of shift, and a p electron −0.4."]}, "run_times": {"this_property": ["r²SCAN+rVV10 single point with electric field gradients (18 atoms, 90 k-points): 11 s on 16 vCPUs (AMD EPYC).", "r²SCAN+rVV10 single point (18 atoms, 90 k-points): 16 s on 16 vCPUs (AMD EPYC).", "Together these used 7.2 vCPU-minutes."]}}